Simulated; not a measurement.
{"formula": "Sr2In2O5", "space_group": "Ima2", "property": "large polarons", "method": {"name": "r²SCAN, by Fröhlich's model and Feynman's solution of it, from the band masses, the Born charges and the vibrations at Γ", "program": "dft", "known_error": "In our tests on six simple semiconductors and halides, the electrons' coupling lay within 20% of the value that follows from measurements in five (listed by Devreese, arXiv:cond-mat/0004497) and was half of it in CuCl (whose measured phonon we took from memory), and holes, edges of d or f bands and compounds of Pb, Bi or Po weren't tested."}, "notes": ["Spin–orbit coupling is left out. Where the edge is made of the p, d or f levels of In, it can change a mass severalfold, and the other values change with the mass.", "Masses are in electron masses, at the polar phonons' energy from each band edge, and α is the Fröhlich coupling. The model leaves out short-range forces, which can trap a carrier whatever its α.", "The remaining notes are on the crystal's structure and ground state.", "The gap of an oxide of Zn, Cd, In or tetravalent Sn in r²SCAN is often half the real one."], "caution": "Some of these results are doubtful; see the notes after them.", "values": {"electron_frohlich_coupling": 1.66, "electron_polaron_binding_meV": 93, "electron_polaron_mass_m_e": 0.44, "hole_frohlich_coupling": null, "hole_polaron_binding_meV": null, "hole_polaron_mass_m_e": null, "mean_longitudinal_polar_phonon_meV": 55}, "structure": {"cell": {"a": 15.86, "b": 6.066, "c": 5.836}, "sites": [["Sr", "8c", 0.107, 0.0251, 0], ["In", "4a", 0, 0, 0.4864], ["In", "4b", 0.25, 0.5634, 0.028], ["O", "4b", 0.25, 0.6177, 0.3858], ["O", "8c", 0.0162, 0.7441, 0.2403], ["O", "8c", 0.1385, 0.0781, 0.4435]], "relaxed_in": "r²SCAN", "starting_structure": "a measured one from the Crystallography Open Database"}, "ground_state": {"method": "r²SCAN", "program": "dft", "energy_above_hull_meV_per_atom": 47, "magnetic_order": "none"}, "notes_on_the_results": {"notes": ["ε∞ is 3.86 and ε₀ is 12.9, and 1/ε∞ − 1/ε₀, as a mean over directions, is 0.181. The longitudinal polar modes that screen most lie between 38 and 81 meV.", "Electrons, at Γ: the conductivity mass is 0.33, and α uses ⟨√m⟩² = 0.33. Summed over the polar modes, α is 1.66, and with a mean phonon of 55 meV the length √(ħ/2mω) is 14.6 Å. The polaron is bound by 92.7 meV, and its mass is 0.44.", "Holes, at Γ: the conductivity mass is 0.81, and α uses ⟨√m⟩² = 1.0. Summed over the polar modes, α is 2.91, and with a mean phonon of 55 meV the length √(ħ/2mω) is 8.1 Å. The polaron is bound by 167 meV, and its mass is 2.2. With the band's anisotropy, the coupling is taken to add to the polaron's mass as α = 4.22 would in a round band. By direction and band, the masses run from about 0.41 to 8.6 or more, so one mass stands for them only roughly. None of these numbers for the holes counts as a value, since in r²SCAN another valley, or a flat stretch of the band, lies within 0.05 eV of their edge, and the model leaves that out.", "With so narrow a calculated gap, ε∞ and a light band's mass can be far off, and the polarons' values with them."]}, "run_times": {"this_property": ["r²SCAN DFPT Γ-point phonons, permittivity and Born charges with their ground state (18 atoms, 120 k-points, 480-point k-mesh for the field's response in a reduced basis): 26 min on 16 vCPUs (Intel Xeon).", "r²SCAN single point with band energies (18 atoms, 32 k-points, bands at 56 k-points): 9 s on 16 vCPUs (AMD EPYC).", "r²SCAN single point with band energies, 2 runs (18 atoms, 32 k-points): 40 s (bands at 7 k-points) and 63 s (bands at 6 k-points) on 4 vCPUs (Intel Xeon).", "Together these used 7.2 vCPU-hours."]}}